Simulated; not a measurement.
{"formula": "Cu2HgGeS4", "space_group": "Pmn2_1", "property": "dielectric response", "method": {"name": "r²SCAN perturbation theory, at 0 K", "program": "dft"}, "notes": ["In our tests on crystals that have gaps under 1.5 eV and no Pb or Bi, the electronic permittivity was up to 40% off.", "Our six compounds of Cu had electronic permittivities 15 to 38% too high.", "The indices and the reflectance, at normal incidence, hold well below the gap and above the vibrations, and the polarisability is by Clausius and Mossotti's relation. A single permittivity is a mean over directions, and the single index and the reflectance follow from the mean electronic permittivity. The principal indices are listed lowest first, and the birefringence is their spread.", "Tensors have x along a and y in the plane of a and b, and a Born tensor is that of the atom at its site's listed position, with a row for each direction of the field. An element's sites are numbered in the structure's order.", "The listed frequencies are harmonic, at Γ and transverse, with each degenerate set given once. Stability away from Γ wasn't calculated.", "The static permittivity is for a cell that keeps its shape, so it leaves out any part from a piezoelectric strain.", "The values leave out spin–orbit coupling.", "The remaining notes are on the crystal's structure and ground state.", "r²SCAN puts Cu's and Ag's filled d levels too high, so such a compound's gap is typically 0.6 to 1.1 eV too narrow, and can close."], "caution": "Some of these results are doubtful; see the notes after them.", "values": {"static_permittivity": 14.1, "electronic_permittivity": 9.74, "ionic_permittivity": 4.37, "refractive_index": 3.12, "principal_refractive_indices": [3.069, 3.112, 3.181], "birefringence": 0.111, "reflectance_below_the_gap": 0.265, "electronic_polarisability_Å3_per_formula_unit": 28.3, "static_permittivity_tensor": [[15.7, 0, 0], [0, 12.4, 0], [0, 0, 14.2]], "electronic_permittivity_tensor": [[9.42, 0, 0], [0, 9.68, 0], [0, 0, 10.1]], "born_charges_e": [{"site": "Cu", "mean": 0.76, "tensor": [[0.72, -0.13, 0.13], [0.1, 0.76, 0.04], [-0.17, -0.2, 0.8]]}, {"site": "Hg", "mean": 2.64, "tensor": [[2.89, 0, 0], [0, 2.27, -0.2], [0, 0.2, 2.75]]}, {"site": "Ge", "mean": 2.85, "tensor": [[2.96, 0, 0], [0, 2.53, 0.42], [0, -0.46, 3.07]]}, {"site": "S1", "mean": -1.78, "tensor": [[-0.84, 0, 0], [0, -2.12, 0.63], [0, 0.72, -2.39]]}, {"site": "S2", "mean": -1.74, "tensor": [[-0.81, 0, 0], [0, -1.85, -0.56], [0, -0.48, -2.56]]}, {"site": "S3", "mean": -1.74, "tensor": [[-2.82, -0.13, -0.15], [-0.03, -1.17, -0.35], [-0.06, -0.17, -1.23]]}], "infrared_active_frequencies_cm-1": [40, 43, 48, 60, 61, 77, 82, 98, 107, 108, 125, 136, 141, 151, 157, 165, 226, 240, 244, 251, 251, 252, 270, 271, 273, 287, 288, 288, 331, 331, 359, 359, 359, 369, 386], "permittivity_that_each_adds": [0.0, 0.97, 0.01, 0.16, 0.33, 0.02, 0.05, 0.01, 0.02, 0.01, 0.02, 0.3, 0.17, 0.01, 0.07, 0.0, 0.13, 0.46, 0.08, 0.51, 0.26, 0.01, 0.04, 0.0, 0.03, 0.01, 0.04, 0.0, 0.05, 0.0, 0.27, 0.03, 0.12, 0.09, 0.09], "other_optical_frequencies_cm-1": [33, 56, 81, 94, 136, 232, 234, 275, 292, 360], "highest_polar_longitudinal_frequency_cm-1": 392}, "structure": {"cell": {"a": 7.704, "b": 6.544, "c": 6.316}, "sites": [["Cu", "4b", 0.2495, 0.1698, 0], ["Hg", "2a", 0, 0.3448, 0.4947], ["Ge", "2a", 0, 0.6776, 0.0033], ["S", "2a", 0, 0.3432, 0.091], ["S", "2a", 0, 0.7088, 0.6479], ["S", "4b", 0.2297, 0.8446, 0.1382]], "relaxed_in": "r²SCAN", "starting_structure": "a calculated one from the Materials Project"}, "ground_state": {"method": "r²SCAN", "program": "dft", "energy_above_hull_meV_per_atom": 1, "magnetic_order": "none"}, "notes_on_the_results": {"notes": ["The k-mesh may be coarse for the vibrations. It wasn't refined further, since a small error in their forces would change the static permittivity by under 4%.", "The least direct gap is only 0.36 eV in r²SCAN, whose gaps are usually too narrow, so the electronic permittivity and the figures that follow from it may be too large. In our tests r²SCAN's ε∞ was 7% above measurement in GaAs, but 29% in Cu₂O, whose band edge has d states.", "Of the 4.37 that the ions add to the mean permittivity, 0.97 comes from the vibration at 43 cm⁻¹ (kinetic energy 50% Hg, 35% Cu and 14% S), 0.51 from that at 251 cm⁻¹ (79% S and 14% Ge) and 0.46 from that at 240 cm⁻¹ (81% S). The polar vibrations' mean frequency, weighted by what each adds and taken over inverse squares, is 77 cm⁻¹.", "The lowest optical vibration's kinetic energy is 86% Hg, and the highest one's 73% S and 27% Ge."], "on_the_method": {"known_error": "In our tests against measurements, in r²SCAN, electronic permittivities over 5, in transition metals' compounds, were typically 16% too high (12 crystals), and static ones under 20 in those compounds were 13% off (10, mostly measured at room temperature)."}}, "run_times": {"this_property": ["r²SCAN DFPT Γ-point phonons, permittivity and Born charges with their ground state (16 atoms, 120 k-points, further k-points of its own for the field's response): 5.7 min on 16 vCPUs (AMD EPYC)."]}}